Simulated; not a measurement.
{"formula": "LuCuO2", "space_group": "R-3m", "property": "refractive index and optical absorption", "method": {"name": "r²SCAN by independent particles, moved to HSE06's gap, without excitons, local fields, phonons or spin–orbit coupling", "program": "dft", "known_error": "In our tests on 54 crystals with direct gaps over 1.2 eV, it missed the refractive index measured below the gap by 3% on average, while Abbe numbers were about a quarter too high, and absorption near the edge was often only half the measured."}, "notes": ["r²SCAN puts lutetium's filled 4f level too high, so it may form the valence top here or mix into it, where a real crystal's doesn't.", "The onsets share the error of HSE06's gap. In our tests on 80 compounds of Cu or Ag, HSE06 missed the measured gap by 0.35 eV on average, and was usually too narrow.", "Coordinates of k are in the reciprocal axes of the conventional cell.", "The remaining notes are on the crystal's structure and ground state.", "r²SCAN binds monovalent Cu in oxides too weakly against divalent Cu and the metal, by about 0.1 eV for each Cu atom in our test against measurement. So it makes Cu₂O unstable against CuO and Cu, though the real one is stable.", "r²SCAN puts Cu's and Ag's filled d levels too high, so such a compound's gap is typically 0.8 to 1.5 eV too narrow, and can close."], "structure": {"cell": {"a": 3.427, "c": 17.074}, "sites": [["Lu", "3a", 0, 0, 0], ["Cu", "3b", 0, 0, 0.5], ["O", "6c", 0, 0, 0.3937]], "relaxed_in": "r²SCAN", "starting_structure": "a calculated one, made by putting other elements into a structure from the Materials Project or the Crystallography Open Database and relaxing it with the learned potential PET-OMat"}, "values": {"refractive_index_at_long_wavelengths": 2.1, "electronic_permittivity": 4.4, "refractive_index_at_589_nm": 2.18, "refractive_index_at_589_nm_by_polarisation": {"across c": 2.24, "along c": 2.05}, "birefringence_at_long_wavelengths": 0.152, "birefringence_at_589_nm": 0.192, "abbe_number": 18, "onset_of_direct_absorption_at_1_per_μm_eV": 4.08, "onset_above_band_gap_eV": 0.17, "onset_of_direct_absorption_at_10_per_μm_eV": 4.15, "direct_absorption_at_589_nm_per_μm": 0, "efficiency_of_an_ideal_solar_cell_0.5_μm_thick_by_direct_absorption_percent": 0.0}, "ground_state": {"method": "r²SCAN", "program": "dft", "energy_above_hull_meV_per_atom": 31, "magnetic_order": "none"}, "notes_on_the_results": {"notes": ["Every transition is moved up by 1.10 eV, which makes the least direct gap 4.08 eV, as in HSE06. The band gap in HSE06 is 3.91 eV, and without phonons nothing is absorbed between the two.", "The transition across r²SCAN's least direct gap, at the zone-boundary point k = (0.5, 0, 0.5), is allowed: its Kane energy 2|p|²/m is 2.71 eV, as a mean over polarisations (3.7 across c and 0.78 along c).", "The polarisations' onsets lie close together: their spread, from where one reaches 1 per μm to where all do, is 0.01 eV.", "Up to 11 eV, the mean ε₂, smoothed, has peaks of 10 at 5.0 eV, 2.5 at 6.2 eV, 2.7 at 7.1 eV and 4.9 at 8.5 eV."]}, "run_times": {"this_property": ["HSE06 single point with band energies, 2 runs (4 atoms, 196 k-points): 9 s (bands at 1 k-point) and 13 s (bands at 3 k-points) on 16 vCPUs (AMD EPYC).", "r²SCAN single point with independent-particle optics, 2 runs (4 atoms, 256 k-points): 6 s (1 k-point for the optics, 13 empty bands) and 2.1 min (19 empty bands) on 4 vCPUs (AMD EPYC).", "Together these used 15 vCPU-minutes."]}}